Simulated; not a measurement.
{"formula": "La12YMg3", "space_group": "P4/mmm", "property": "relaxed structure and formation energy", "method": {"name": "r²SCAN", "program": "dft", "known_error": "On alloys and other crystals with few anions or none in our tests, it missed measured formation enthalpies by 0.05 eV per atom and volumes by 1.5% on average. Its competing phases and elements may have used any of our builds. Put on one zero, their energies agreed within 0.13 meV per atom in nine of ten, but about one magnetic run in fifty ended in another state."}, "notes": ["The hull is built from a list of measured and predicted phases of these elements, in the same method. Most of those were relaxed by a learned potential and then loosely by DFT, which in a few left the potential's cell as it was.", "In our tests the cohesive energies of 22 transition metals missed by 0.4 eV per atom on average, and a compound carries its elements' errors in proportion.", "The states at the Fermi level are averaged over about 0.1 eV.", "A label such as La1 counts that element's sites, in the structure's order.", "The formation energy is relative to double hcp La, hcp Y (ferromagnetic in r²SCAN, unlike the real metal; the moments lower that metal by about 40 meV per Y atom) and hcp Mg.", "Our list of phases has no other structure of this formula, so none was compared.", "r²SCAN can give a metal moments that are too large, or that the real one lacks, and can choose the wrong order."], "values": {"formation_energy_eV_per_atom": -0.028, "energy_above_hull_meV_per_atom": 33, "cohesive_energy_eV_per_atom": 3.55, "band_gap_eV": 0.0, "states_at_fermi_level_per_eV_per_atom": 1.01, "unenhanced_sommerfeld_coefficient_mJ_per_K2_per_mol_of_atoms": 2.37, "density_g_per_cm3": 5.42, "volume_Å3_per_atom": 35.04, "magnetic_order": "antiferromagnetic", "kind_of_order_is_decided_in_this_method": true, "net_moment_μB_per_formula_unit": 0.0, "dimensions_of_bonding": 3, "is_polar": false, "nearest_neighbours_Å": {"La–La": 3.62, "La–Mg": 3.64, "La–Y": 3.67}, "neighbours": {"La1": "4 Y at 3.67 Å and 8 La at 3.73 Å [cuboctahedron]", "La2, La3 and La5": "8 La at 3.62 to 3.69 Å and 4 Mg at 3.64 to 3.67 Å [cuboctahedron]", "La4": "8 La (4 at 3.67, 2 at 3.69 and 2 at 3.73 Å), 2 Mg at 3.68 Å and 2 Y at 3.73 Å [cuboctahedron]", "Y": "12 La (4 at 3.67 and 8 at 3.73 Å) [cuboctahedron]", "Mg1 and Mg2": "12 La at 3.64 to 3.68 Å [cuboctahedron]"}, "lowest_mixture_of_other_formulas": [{"formula": "La4Mg", "space_group": "I4/mmm", "share_of_atoms": 0.938, "formation_energy_eV_per_atom": -0.065, "structure_is_from": "the Materials Project"}, {"formula": "Y", "share_of_atoms": 0.062}], "energy_above_that_mixture_meV_per_atom": 33}, "structure": {"cell": {"a": 5.196, "c": 20.764}, "sites": [["La", "1a", 0, 0, 0], ["La", "1b", 0, 0, 0.5], ["La", "2g", 0, 0, 0.2554], ["La", "4i", 0, 0.5, 0.1291], ["La", "4i", 0, 0.5, 0.3771], ["Y", "1c", 0.5, 0.5, 0], ["Mg", "1d", 0.5, 0.5, 0.5], ["Mg", "2h", 0.5, 0.5, 0.2544]], "relaxed_in": "r²SCAN", "before_relaxation": {"source": "a calculated one from the Alexandria database", "space_group": "P4/mmm", "cell": {"a": 5.143, "c": 20.664}, "sites": [["La", "1a", 0, 0, 0], ["La", "1b", 0, 0, 0.5], ["La", "2g", 0, 0, 0.2519], ["La", "4i", 0, 0.5, 0.1277], ["La", "4i", 0, 0.5, 0.3764], ["Y", "1c", 0.5, 0.5, 0], ["Mg", "1d", 0.5, 0.5, 0.5], ["Mg", "2h", 0.5, 0.5, 0.2535]]}}, "notes_on_the_results": {"notes": ["DFT reaches this structure both by itself and after a learned potential has taken the relaxation's first steps. No distortion of lower symmetry was looked for, except any that an order of spins or orbitals brings, so the crystal may be unstable against one."]}, "run_times": {"relaxation_and_ground_state": ["The learned potential PET-MAD, first guess at the structure, which DFT may not use (16 atoms): 12 s on 4 vCPUs (AMD EPYC).", "r²SCAN single point, 4 runs (16 atoms): from 16 s (64 k-points, light settings) to 76 s (32 k-points, spin-polarised) on 4 vCPUs (AMD EPYC), summing to 3.3 min.", "r²SCAN single point, 9 runs (spin-polarised): from 25 s (16 atoms, 100 k-points, light settings) to 1.9 min (16 atoms, 392 k-points) on 16 vCPUs, summing to 7.9 min.", "r²SCAN relaxation, 6 runs (spin-polarised): from 22 s (16 atoms, 32 k-points, 3 steps) to 4.7 min (32 atoms, 243 k-points, 3 steps) on 16 vCPUs, summing to 12 min.", "r²SCAN single point with band energies (32 atoms, 243 k-points, bands at 49 k-points, spin-polarised): 6.3 min on 16 vCPUs (AMD EPYC).", "Together these used 7.2 vCPU-hours."]}}